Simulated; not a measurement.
{"formula": "Ca2N2F", "space_group": "C2/c", "property": "phonon spectrum", "method": {"name": "harmonic phonons by finite displacements in r²SCAN", "program": "The DFT code for the forces and phonopy 4.13 for the interpolation, with our own scripts for the force constants and sums", "known_error": "In our tests on crystals that r²SCAN makes metals without moments, the entropy at 298 K was typically 2% from the measured one and at worst 13% too low (13 crystals), the highest optical frequency at Γ, without any longitudinal shift, typically 4% and at worst 14% (14), and the zone's boundary wasn't tested."}, "notes": ["The force constants are from frozen waves at 6 distinct wavevectors, on a superlattice that is at least 8 Å across.", "The electrons are smeared by 0.15 eV, which weakens any anomaly that comes from the Fermi surface.", "On a superlattice under 10 Å across the displacements may be off by 5% or more, since it has few of the long waves on which they rest.", "The sums over the modes are given whether or not the crystal survives to each temperature, and leave out anharmonicity, thermal expansion and the electrons' part.", "The k-points can move a metal's low modes far: in our tests a denser mesh raised one by half in one metal, and made a large imaginary one real in another.", "An instability that the Fermi surface causes between the calculated wavevectors could be missed, as could a weak one to a uniform strain.", "The Debye temperature is that of a Debye spectrum with the same mean frequency, and can lie far from the usual one, which rests on the sound waves.", "The dispersion's lines are in the reciprocal axes of the conventional cell, and run from Γ up to the wave that doubles the primitive cell. A point with * is interpolated, which is least sure for the lowest branches, and can make a real mode imaginary. On a superlattice under 10 Å across, a low mode with * can be off by half or more, as one was in our test of HfVGe.", "Wavevectors q are in the reciprocal axes of the conventional cell."], "structure": {"cell": {"a": 12.488, "b": 4.065, "c": 6.13, "beta": 108.46}, "sites": [["Ca", "8f", 0.1397, 0.1736, 0.1146], ["N", "8f", 0.2186, 0.3738, 0.516], ["F", "4e", 0, 0.9319, 0.25]], "relaxed_in": "r²SCAN", "starting_structure": "a calculated one from the Alexandria database"}, "values": {"has_imaginary_modes": false, "highest_frequency_cm-1": 1248, "optical_frequencies_at_gamma_cm-1": [143, 169, 178, 179, 185, 214, 215, 221, 235, 251, 256, 282, 297, 300, 322, 328, 342, 374, 384, 394, 440, 444, 453, 454, 458, 1106, 1248], "frequencies_at_zone_boundary_cm-1": {"q = (1, 0, 0)": [72, 75, 133, 142, 156, 171, 178, 179, 183, 196, 218, 229, 243, 248, 270, 288, 293, 298, 322, 349, 373, 384, 403, 444, 454, 458, 459, 481, 1106, 1222], "q = (1/2, 1/2, 0)": [88, 127, 131, 152, 161, 164, 183, 185, 215, 218, 229, 241, 248, 264, 270, 284, 292, 300, 325, 330, 379, 381, 411, 412, 430, 439, 461, 462, 1104, 1104], "q = (0, 0, 1/2)": [97, 97, 114, 114, 167, 167, 183, 183, 200, 200, 208, 208, 267, 267, 277, 277, 295, 295, 330, 330, 393, 393, 414, 414, 441, 441, 452, 452, 1172, 1172], "q = (1, 0, 1/2)": [100, 100, 122, 122, 156, 156, 173, 173, 186, 186, 234, 234, 245, 245, 274, 274, 298, 298, 341, 341, 384, 384, 414, 414, 451, 451, 456, 456, 1163, 1163], "q = (1/2, 1/2, 1/2)": [101, 132, 132, 139, 156, 159, 182, 192, 197, 213, 229, 235, 264, 265, 270, 293, 296, 297, 324, 327, 372, 374, 398, 400, 439, 449, 455, 456, 1099, 1101]}, "dispersion_cm-1": {"(ζ, 0, 0)": {"ζ = 0": [0, 0, 0, 143, 169, 178, 179, 185, 214, 215, 221, 235, 251, 256, 282, 297, 300, 322, 328, 342, 374, 384, 394, 440, 444, 453, 454, 458, 1107, 1248], "ζ = 1/2*": [48, 50, 85, 144, 163, 175, 175, 186, 197, 199, 218, 242, 245, 268, 282, 283, 296, 301, 323, 346, 372, 384, 401, 443, 454, 457, 458, 463, 1107, 1235], "ζ = 1": [72, 75, 133, 142, 156, 171, 178, 179, 183, 196, 218, 229, 243, 248, 270, 288, 293, 298, 322, 349, 373, 384, 403, 444, 454, 458, 459, 481, 1106, 1222]}, "(0, ζ, 0)": {"ζ = 0": [0, 0, 0, 143, 169, 178, 179, 185, 214, 215, 221, 235, 251, 256, 282, 297, 300, 322, 328, 342, 374, 384, 394, 440, 444, 453, 454, 458, 1107, 1248], "ζ = 1/2*": [83, 123, 138, 149, 163, 167, 179, 193, 211, 213, 228, 244, 251, 261, 275, 280, 291, 301, 327, 329, 377, 384, 410, 414, 427, 441, 461, 462, 1102, 1106], "ζ = 1": [72, 75, 133, 142, 156, 171, 178, 179, 183, 196, 218, 229, 243, 248, 270, 288, 293, 298, 322, 349, 373, 384, 403, 444, 454, 458, 459, 481, 1106, 1222]}, "(0, 0, ζ)": {"ζ = 0": [0, 0, 0, 143, 169, 178, 179, 185, 214, 215, 221, 235, 251, 256, 282, 297, 300, 322, 328, 342, 374, 384, 394, 440, 444, 453, 454, 458, 1107, 1248], "ζ = 1/4*": [51, 54, 101, 138, 157, 162, 173, 193, 194, 216, 218, 234, 245, 276, 283, 290, 296, 297, 333, 339, 380, 381, 408, 435, 439, 448, 451, 455, 1125, 1225], "ζ = 1/2": [97, 97, 114, 114, 167, 167, 183, 183, 200, 200, 208, 208, 267, 267, 277, 277, 295, 295, 330, 330, 393, 393, 414, 414, 441, 441, 452, 452, 1172, 1172]}}, "density_of_states": {"bin_width_cm-1": 100, "percent_of_modes": [5, 23, 30, 16, 19, 0, 0, 0, 0, 0, 1, 5, 1]}, "mean_frequency_cm-1": 333, "mean_frequency_by_element_cm-1": {"Ca": 221, "N": 497, "F": 228}, "debye_temperature_of_the_mean_frequency_K": 638, "widest_gap_cm-1": 606, "branch_groups": [{"branches": 20, "range_cm-1": [0, 353], "kinetic_energy_percent": {"Ca": 55, "F": 30, "N": 16}}, {"branches": 8, "range_cm-1": [368, 481], "kinetic_energy_percent": {"N": 86, "Ca": 13}}, {"branches": 2, "range_cm-1": [1087, 1248], "kinetic_energy_percent": {"N": 99}}], "zero_point_energy_meV_per_atom": 61.9, "vibrational_free_energy_meV_per_atom": {"50 K": 62, "100 K": 60, "200 K": 51, "298 K": 33, "600 K": -59, "1000 K": -236}, "vibrational_entropy_J_per_K_mol_atoms": {"50 K": 1.0, "100 K": 4.7, "200 K": 13.6, "298 K": 21.0, "600 K": 36.3, "1000 K": 48.4}, "isochoric_heat_capacity_J_per_K_mol_atoms": {"50 K": 2.6, "100 K": 8.7, "200 K": 16.7, "298 K": 20.0, "600 K": 23.3, "1000 K": 24.3}, "isochoric_specific_heat_at_298_K_J_per_g_K": 0.788, "mean_on_site_force_constant_N_per_m": {"Ca": 136, "N": 278, "F": 64}, "rms_displacement_along_one_axis_at_298_K_Å": {"Ca": 0.089, "N": 0.091, "F": 0.113}, "rms_displacement_along_one_axis_at_0_K_Å": {"Ca": 0.048, "N": 0.059, "F": 0.067}, "rms_displacement_by_axis_at_298_K_Å": {"Ca": {"a": 0.085, "b": 0.099, "c": 0.084}, "N": {"a": 0.094, "b": 0.091, "c": 0.088}, "F": {"a": 0.091, "b": 0.143, "c": 0.098}}}, "ground_state": {"method": "r²SCAN", "program": "dft", "energy_above_hull_meV_per_atom": 72, "magnetic_order": "none"}, "notes_on_the_results": {"notes": ["The zone's boundary is listed only where a wave doubles the cell. The softest mode there has 74% of its kinetic energy on Ca and 25% on N, and moves the atoms mostly along b."]}, "run_times": {"this_property": ["r²SCAN single point, 71 runs: from 11 s (10 atoms, 512 k-points) to 37 s (20 atoms, 256 k-points) on 16 vCPUs (AMD EPYC), summing to 29 min.", "phonopy, phonon spectrum and thermal properties from given force constants (10 atoms): 2 s on 4 vCPUs (AMD EPYC).", "phonopy, phonon density of states from given force constants (10 atoms): 1 s on 4 vCPUs (AMD EPYC).", "phonopy, phonon dispersion from given force constants (10 atoms): 1 s on 4 vCPUs (AMD EPYC).", "Together these used 7.6 vCPU-hours."]}}